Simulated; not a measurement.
{"formula": "Sr3Au4Bi2", "space_group": "C2/m", "property": "Mössbauer parameters", "of": {"nucleus": "197Au"}, "method": {"name": "r²SCAN+rVV10", "program": "dft", "known_error": "Those of linear gold(I) were 11 to 38% too small, and those of square-planar gold(III) up to 1.9 mm/s off, most of all where the measured one is near zero."}, "notes": ["Spin–orbit coupling is left out, which can move the gradients at and beside Au and Bi. In our tests it moved some heavy elements' by next to nothing, and Bi's in Bi₂Se₃ by over half.", "The line was fitted to shifts from −1.47 to +2.45 mm/s, so one outside that range may be further off."], "structure": {"cell": {"a": 11.83, "b": 4.751, "c": 9.417, "beta": 109.54}, "sites": [["Sr", "2a", 0, 0, 0], ["Sr", "4i", 0.3401, 0, 0.3276], ["Au", "4i", 0.0553, 0, 0.396], ["Au", "4i", 0.2753, 0, 0.949], ["Bi", "4i", 0.3844, 0, 0.7197]], "relaxed_in": "r²SCAN+rVV10", "starting_structure": "a calculated one from the Alexandria database"}, "values": {"sites": {"Au1": {"isomer_shift_mm_per_s": null, "quadrupole_splitting_mm_per_s": 3.7, "Vzz_1e21_V_per_m2": 34.6, "asymmetry": 0.21, "Vzz_axis": "at 89° to its shortest bond (to Au)"}, "Au2": {"isomer_shift_mm_per_s": null, "quadrupole_splitting_mm_per_s": 3.55, "Vzz_1e21_V_per_m2": 33.4, "asymmetry": 0.01, "Vzz_axis": "at 90° to its shortest bond (to Au)"}}}, "ground_state": {"method": "r²SCAN+rVV10", "program": "dft", "energy_above_hull_meV_per_atom": 28, "magnetic_order": "none"}, "notes_on_the_results": {"notes": ["The parameters are for atoms at rest. Velocities are for the γ ray of 77.3 keV. The splitting has the sign of eQVzz, for the ground level's tabulated quadrupole moment Q of +547 mb (Stone, IAEA, INDC(NDS)-0833, 2021). A site's number counts its element's sites in the structure's order.", "At Au1 the isomer shift comes out as +3.73 mm/s.", "At Au2 the isomer shift comes out as +4.29 mm/s.", "By Löwdin's projections in the DFT code, Au1's d orbitals hold 9.70 electrons, and dxy + dx²−y² − (dxz + dyz)/2 − dz² is −0.06, with z along the axis of Vzz; Au2's d orbitals hold 9.72 electrons, and dxy + dx²−y² − (dxz + dyz)/2 − dz² is −0.04, with z along the axis of Vzz. These counts move charge from anions to cations, so they compare only between sites with like neighbours, and to about 0.03 electron. A positive imbalance makes Vzz more positive, but uneven p orbitals, which aren't counted, often outweigh it.", "The isomer shift is against a source in Pt, from the density at the nucleus by a straight line that is fitted to the measured shifts of 12 sites. It misses those by nearly a fifth of their range, so the shift isn't given as a value."]}, "run_times": {"this_property": ["r²SCAN+rVV10 single point with electric field gradients (9 atoms, 1,728 k-points): 70 s on 16 vCPUs (Intel Xeon).", "r²SCAN+rVV10 single point with electric field gradients on a coarser k-mesh as a check (9 atoms, 768 k-points): 76 s on 4 vCPUs (Intel Xeon).", "r²SCAN+rVV10 single point (9 atoms, 450 k-points): 21 s on 16 vCPUs (AMD EPYC).", "Together these used 29 vCPU-minutes."]}}